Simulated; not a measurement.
{"formula": "Cd2B2O5", "space_group": "P-1", "property": "point defect", "of": {"defect": "Mn on Cd's site", "site": ["Cd", "2i", 0.2495, 0.7764, 0.6255]}, "method": {"name": "r²SCAN supercell at one k-point, searched from several starting structures in PBEsol, corrected for its size, and set against HSE06's band edges", "program": "VASP 6.6.1, with our DFT code for the band edges and the permittivity, and pydefect 0.10.1 for the correction", "known_error": "Twenty-nine levels of Ti to Cu, nearly all in tetrahedral semiconductors, were 0.2 eV from measured ones on average, but both in gaps of over 3.5 eV were 0.8 too high; formation energies were 0.5 eV off for Schottky and Frenkel pairs, nearly all in halides, and a like calculation of neutral oxygen vacancies was 0.8 eV off."}, "notes": ["Charges from +3 to −1 were calculated, in a supercell of 90 atoms whose images lie 9.5 Å apart. There, at one mean-value k-point, away from Γ, VASP relaxed 30 defect structures with PBEsol, and then, with r²SCAN, the best at each charge that the defect held. A relaxation stops, often at its first step in the second functional, once it is predicted to gain under 4 meV more in the first or 8 meV in the second, and that gain is counted. One that runs out of steps may have up to 50 meV left. The size correction (after Kumagai and Oba) uses a static permittivity of 7.3 to 11.0 by axis.", "The remaining notes are on the crystal's structure and ground state.", "The gap in r²SCAN is typically 20 to 30% too narrow, by our tests."], "caution": "Some of these results are doubtful; see the notes after them.", "structure": {"cell": {"a": 3.45, "b": 6.372, "c": 9.965, "alpha": 105.72, "beta": 90.78, "gamma": 91.82}, "sites": [["Cd", "2i", 0.2257, 0.3473, 0.0924], ["Cd", "2i", 0.2495, 0.7764, 0.6255], ["B", "2i", 0.3227, 0.8745, 0.1813], ["B", "2i", 0.3284, 0.3274, 0.656], ["O", "2i", 0.2007, 0.0802, 0.1981], ["O", "2i", 0.2569, 0.2922, 0.5177], ["O", "2i", 0.2713, 0.705, 0.0645], ["O", "2i", 0.2737, 0.524, 0.7495], ["O", "2i", 0.4767, 0.1527, 0.6999]], "relaxed_in": "r²SCAN", "starting_structure": "a measured one from the Crystallography Open Database"}, "values": {"host_band_gap_eV": 4.36, "stable_charges": [2, 1, 0], "transition_levels": [{"charges": "+2/+1", "above_valence_band_eV": 0.91, "below_conduction_band_eV": 3.44}, {"charges": "+1/0", "above_valence_band_eV": 2.29, "below_conduction_band_eV": 2.07}], "formation_energy_with_fermi_level_at_valence_band_top_eV": {"+2": -3.15, "+1": -2.24, "0": 0.05}, "formation_energy_with_fermi_level_in_mid_gap_eV": -0.06, "growth_for_these_energies": {"favours_the_defect": "most", "chemical_potentials_from_elements_at_0_K_eV": {"Mn": -1.28, "Cd": 0.0}, "in_equilibrium_with": ["elemental Cd", "solid CdB₄O₇ from the Materials Project", "solid Mn₃O₄"]}, "unpaired_electrons": {"+2": 3, "+1": 4, "0": 5}, "capture_of_a_carrier": {"charge_before": 0, "captures": "hole", "zero_phonon_line_eV": 2.29, "relaxation_energy_eV": null, "mean_phonon_energy_meV": null, "huang_rhys_factor": null, "classical_barrier_to_nonradiative_capture_eV": null, "emission_peak_if_radiative_eV": null, "emission_width_at_300_K_eV": null}}, "ground_state": {"method": "r²SCAN", "program": "our DFT code", "energy_above_hull_meV_per_atom": 0, "magnetic_order": "none"}, "notes_on_the_results": {"notes": ["Aligned by the mean electrostatic potential, HSE06's valence-band top lies 0.82 eV below r²SCAN's, and its conduction-band bottom 0.38 eV above r²SCAN's, whose gap is 3.16 eV with the supercell's settings. Unless it is said below, a deep level stays put while those edges move, so its depth changes by that edge's shift.", "At a charge of +2, with three unpaired electrons and 91% of the atoms' spin on one Mn, it has 6 O at 1.88 to 2.14 Å, where Cd had 6 O at 2.20 to 2.54 Å. At a charge of +1, with four unpaired electrons and 95% of the atoms' spin on one Mn, it has 6 O at 1.92 to 2.35 Å, where Cd had 6 O at 2.20 to 2.54 Å. At a charge of 0, with five unpaired electrons and 96% of the atoms' spin on one Mn, it has 6 O at 2.08 to 2.43 Å, where Cd had 6 O at 2.20 to 2.54 Å.", "At a charge of 0 the defect can capture a hole from the valence-band top, which frees 2.29 eV. The energy that the atoms then give to phonons is uncertain, since before they move the captured carrier may lie partly in a band, so it isn't given, and nor is what follows from it. Any error in HSE06's gap passes into these energies. Transitions within Mn's own d or f shells weren't calculated. The hole is taken from its band's edge, though by this method it first traps itself in this crystal, by 0.81 eV, which would lower the zero-phonon line by as much.", "It didn't settle on every site, so a lower one may have been missed. Where Mn has a partly filled d or f shell, its levels are less sure, since r²SCAN misplaces such a shell.", "With the Fermi level at the valence-band top, the formation energy is −0.75 eV at a charge of +3 and 8.38 eV at −1. By these runs those charges are never stable, and in a larger cell the defect may not keep them.", "O₂ is taken as no richer than at 1000 K and 1 bar, and all else is at 0 K. Elemental Mn is taken as antiferromagnetic, body-centred cubic δ-Mn. That came out below α-Mn, the real form at room temperature, in the collinear magnetic orders that we calculated. With the Fermi level less than 2.24 eV above the valence-band top its energy is below zero, so it would form until it had pushed the Fermi level back.", "By this method, the last hole at a charge of +2 is bound hardly more deeply, if at all, than one that traps itself in the perfect crystal, which gains 0.81 eV with its self-interaction avoided. So it may belong or pass to the host, and that charge may not be stable. Only the nearest neighbours are listed, so longer bonds may be left out. HSE06 often makes so wide a gap too narrow, by a few tenths of an eV or, in the widest, by over 2 eV, so levels may lie further from one edge or both than is given, and one just inside the true gap may be missed. The edges' error also passes into the formation energies of charged states, and of those with a shallow or localised carrier."]}, "run_times": {"this_property": ["Our DFT code, r²SCAN single point (18 atoms, 48 k-points): 14 s on 4 vCPUs (Intel Xeon 6975P-C).", "Our DFT code, HSE06 single point with band energies (18 atoms, 30 k-points, bands at 1 k-point): 91 s on 16 vCPUs (Intel Xeon).", "Our DFT code, r²SCAN single point with band energies (18 atoms, 96 k-points, bands at 4 k-points): 32 s on 4 vCPUs (Intel Xeon 6975P-C).", "Our DFT code, r²SCAN DFPT Γ-point phonons, permittivity and Born charges with their ground state (18 atoms, 48 k-points, further k-points of its own for the field's response): 6 s on one H100 GPU.", "pydefect, finite-size charge corrections, 32 runs: 1 to 4 s each on 4 vCPUs, summing to 74 s.", "Its runs, timed or not, include those on the perfect crystal, and any on an element, but not those behind its hull of competing phases."]}}